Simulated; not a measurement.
{"formula": "U3Si", "space_group": "I4/mcm", "property": "relaxed structure and ground state", "method": {"name": "vdW-DF-cx", "program": "VASP 6.6.1", "in_general": "The crystal is relaxed with density functional theory in VASP, a plane-wave PAW code, using vdW-DF-cx, a nonlocal van der Waals functional, with spin. DFT starts from a learned potential's guess (PET-MAD or PET-OMat) where that lies near the starting structure, and from the starting structure too where the guess goes far. A few collinear magnetic orders are tried wherever a moment survives, and the relaxation keeps the starting symmetry unless such an order lowers it. All this is at 0 K, for perfectly ordered crystals, without zero-point energy, spin–orbit coupling or a Hubbard U. VASP gives the energies, forces and stresses, and our own optimiser moves the atoms and the cell, with the stress corrected for the finite cutoff.", "caveats": ["Spin–orbit coupling, which is left out, splits the 5f bands of uranium, and DFT can miss strong correlation in them, so the real states at the Fermi level may be quite different."]}, "notes": ["Uranium has no stable isotope, so this crystal is radioactive."], "structure": {"cell": {"a": 5.942, "c": 8.474}, "sites": [["U", "4b", 0, 0.5, 0.25], ["U", "8h", 0.222, 0.722, 0], ["Si", "4a", 0, 0, 0.25]], "relaxed_in": "vdW-DF-cx", "starting_structure": "a measured one from the Crystallography Open Database", "before_relaxation": {"space_group": "I4/mcm", "cell": {"a": 6.033, "c": 8.69}, "sites": [["U", "4b", 0, 0.5, 0.25], ["U", "8h", 0.226, 0.726, 0], ["Si", "4a", 0, 0, 0.25]]}}, "values": {"volume_Å3_per_atom": 18.7, "density_g_per_cm3": 16.48, "formation_energy_eV_per_atom": -0.245, "band_gap_eV": 0.0, "magnetic_order": "none"}, "measured": ["Measured at an unlisted temperature: a = 6.033 Å and c = 8.690 Å (Kimmel and Nadiv, Acta Crystallographica B 31, 1351, 1975; COD 2106537). The relaxed volume is 5.4% smaller. In the measured cell, the relaxed fractional coordinates put every atom within 0.04 Å of its measured place."], "notes_on_the_results": {"notes": ["Relaxed U₃Si: space group I4/mcm, 8 atoms in the primitive cell, 18.70 Å³ per atom, 16.48 g/cm³", "Neighbours: U1 has 8 U (4 at 2.82 and 4 at 3.15 Å) and 4 Si at 2.97 Å [cuboctahedron]. U2 has 8 U (2 at 2.82, 4 at 2.99 and 2 at 3.15 Å) and 4 Si at 2.99 Å [cuboctahedron]. Si has 12 U (4 at 2.97 and 8 at 2.99 Å) [cuboctahedron].", "Formation energy: −0.245 eV per atom, from α-U (space group Cmcm) and Si (space group Fd-3m).", "Magnetism: no moments. No lower state came from starting with parallel spins.", "Band gap (vdW-DF-cx): none, so it is a metal. The density of states at the Fermi level, averaged over about 0.1 eV, is 2.08 per eV per atom. Spin–orbit coupling, which is left out, splits the 5f bands of uranium, and DFT can miss strong correlation in them, so the real states at the Fermi level may be quite different."]}, "run_times": {"this_calculation": ["VASP, vdW-DF-cx single point, 4 runs (8 atoms): from 51 s (200 k-points, light settings) to 2.3 min (200 k-points, spin-polarised, light settings) on 16 vCPUs, summing to 6.0 min.", "The learned potential PET-OMat, finite-difference Hessian to precondition DFT's relaxation (8 atoms): 6 s on 4 vCPUs (AMD EPYC).", "VASP, vdW-DF-cx relaxation (8 atoms, 5×5×5 k-mesh, 4 steps): 3.3 min on 16 vCPUs (AMD EPYC).", "VASP, vdW-DF-cx single point with band energies (8 atoms, 7×7×7 k-mesh, bands at 94 k-points): 2.1 min on 16 vCPUs (AMD EPYC).", "Together these used 3.0 vCPU-hours."]}}